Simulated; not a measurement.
{"formula": "ScZrPt6", "space_group": "P4/mmm", "property": "plasma frequency and Fermi velocity", "method": {"name": "r²SCAN", "program": "The DFT code and BoltzTraP2 26.3.1", "known_error": "In our tests on 28 metals, its plasma frequencies missed the measured ones by 13% in the median and were mostly too high, most of all in the magnets Fe and FeSn, at 1.7 and 2.6 times the measured."}, "notes": ["BoltzTraP2 interpolated the bands from 369 irreducible k-points. The sums over the Fermi surface are at 300 K, without spin–orbit coupling. The plasma frequency is Drude's, unscreened. All electrons are taken to have one mean free path λ, which isn't calculated. Correlations that make electrons heavier are left out."], "values": {"plasma_frequency_eV": 3.59, "rms_fermi_velocity_1e5_m_per_s": 4.36, "resistivity_times_mean_free_path_1e-16_ohm_m2": 18.8, "lowest_plasma_frequency_eV": 3.45, "highest_plasma_frequency_eV": 3.66, "resistivity_times_mean_free_path_along_best_axis_1e-16_ohm_m2": 18.3, "resistivity_times_mean_free_path_along_worst_axis_1e-16_ohm_m2": 19.9}, "structure": {"cell": {"a": 4.002, "c": 7.992}, "sites": [["Sc", "1a", 0, 0, 0], ["Zr", "1b", 0, 0, 0.5], ["Pt", "1c", 0.5, 0.5, 0], ["Pt", "1d", 0.5, 0.5, 0.5], ["Pt", "4i", 0, 0.5, 0.2497]], "relaxed_in": "r²SCAN", "starting_structure": "a calculated one from the Alexandria database"}, "ground_state": {"method": "r²SCAN", "program": "dft", "energy_above_hull_meV_per_atom": 0, "magnetic_order": "none"}, "notes_on_the_results": {"notes": ["The plasma frequency is 3.66 eV in the ab plane and 3.45 along c, with a root mean square of 3.59. On their own k-mesh, these sums have 0.42 states per eV and atom at the Fermi level.", "The resistivity times λ is 18.3 × 10⁻¹⁶ Ω m² in the ab plane and 19.9 along c, with a harmonic mean of 18.8."]}, "run_times": {"this_property": ["r²SCAN single point with band energies, 2 runs (8 atoms, 384 k-points): 17 s (bands at 65 k-points) and 20 s (bands at 160 k-points) on 4 vCPUs (AMD EPYC).", "r²SCAN single point with band energies, 3 runs (8 atoms, 384 k-points): from 8 s (bands at 369 k-points) to 15 s (bands at 320 k-points) on 16 vCPUs (AMD EPYC), summing to 36 s.", "BoltzTraP2, band interpolation and Boltzmann transport, 3 runs (8 atoms, 8 bands): from 9 s (65 irreducible k-points) to 15 s (369 irreducible k-points) on 4 vCPUs (AMD EPYC), summing to 34 s.", "Together these used 14 vCPU-minutes."]}}